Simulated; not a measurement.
{"series": "Ions by the loss of NMe2 from MCl(NMe2)2, in the gas", "what_changes": "the central atom, M", "about": "These values are gathered from the members' own records, and the series may have further members that aren't given here. A pair of members is compared in the methods that have both. The methods disagree on it if two put it in opposite orders, each by more than any stated margin, and it's otherwise too close to tell if one is within that margin. Signs are counted likewise. A percentage is null where the mean size is within the margin. Agreement between methods doesn't show that they're right.", "quantities": [{"quantity": "the threshold at 0 K of dissociative attachment, with the electron on what is lost, in eV", "methods_and_checks": ["A threshold is the least energy that an electron has to bring for the parts at rest, with no barrier or resonance calculated, and a negative one means that the step gives out energy. Single points in PySCF, in a triple-zeta basis with diffuse functions (quadruple zeta for CCSD(T)), on ωB97X-D3(BJ) structures, with a shared spin–orbit shift and, unless the value is vertical, zero-point energy. A member may never have been made. Each ion has the lowest form that any start reached. Other isomers weren't searched for, and may lie lower. Thresholds of attachment aren't checked against measurements."], "members": [{"member": "e⁻ + TiCl(NMe2)2 → TiCl(NMe2) + NMe2⁻", "ωB97M-V": 2.99, "PBE0-D3(BJ)": 3.02, "r²SCAN-D4": 3.04, "B2GP-PLYP-D3(BJ)": 3.16}, {"member": "e⁻ + ZrCl(NMe2)2 → ZrCl(NMe2) + NMe2⁻", "note": "The methods disagree on the spin of ZrCl(NMe2): the singlet is lower in ωB97M-V, by up to 0.02 eV. The relaxed ZrCl(NMe2) is taken as the triplet in every method.", "ωB97M-V": 3.57, "PBE0-D3(BJ)": 3.51, "r²SCAN-D4": 3.42, "B2GP-PLYP-D3(BJ)": 3.68}, {"member": "e⁻ + HfCl(NMe2)2 → HfCl(NMe2) + NMe2⁻", "ωB97M-V": 3.32, "PBE0-D3(BJ)": 3.56, "r²SCAN-D4": 3.55, "B2GP-PLYP-D3(BJ)": 3.47}, {"member": "e⁻ + BCl(NMe2)2 → BCl(NMe2) + NMe2⁻", "ωB97M-V": 4.37, "PBE0-D3(BJ)": 4.16, "r²SCAN-D4": 3.95, "B2GP-PLYP-D3(BJ)": 4.24, "CCSD(T)": 4.27}, {"member": "e⁻ + AlCl(NMe2)2 → AlCl(NMe2) + NMe2⁻", "ωB97M-V": 3.51, "PBE0-D3(BJ)": 3.27, "r²SCAN-D4": 3.16, "B2GP-PLYP-D3(BJ)": 3.43, "CCSD(T)": 3.45}, {"member": "e⁻ + GaCl(NMe2)2 → GaCl(NMe2) + NMe2⁻", "ωB97M-V": 2.63, "PBE0-D3(BJ)": 2.55, "r²SCAN-D4": 2.42, "B2GP-PLYP-D3(BJ)": 2.7}, {"member": "e⁻ + InCl(NMe2)2 → InCl(NMe2) + NMe2⁻", "ωB97M-V": 1.74, "PBE0-D3(BJ)": 1.6, "r²SCAN-D4": 1.44, "B2GP-PLYP-D3(BJ)": 1.74}, {"member": "e⁻ + SiCl(NMe2)2 → SiCl(NMe2) + NMe2⁻", "ωB97M-V": 1.32, "PBE0-D3(BJ)": 1.58, "r²SCAN-D4": 1.57, "B2GP-PLYP-D3(BJ)": 1.5, "CCSD(T)": 1.43}, {"member": "e⁻ + GeCl(NMe2)2 → GeCl(NMe2) + NMe2⁻", "ωB97M-V": 0.39, "PBE0-D3(BJ)": 0.52, "r²SCAN-D4": 0.5, "B2GP-PLYP-D3(BJ)": 0.49}, {"member": "e⁻ + SnCl(NMe2)2 → SnCl(NMe2) + NMe2⁻", "ωB97M-V": 0.18, "PBE0-D3(BJ)": 0.3, "r²SCAN-D4": 0.34, "B2GP-PLYP-D3(BJ)": 0.19}], "agreement": {"margin": 0.05, "all methods": {"on_each_member's_sign": {"agree": 10, "disagree": 0}, "on_each_pair's_order": {"agree": 42, "disagree": 3}}, "PBE0-D3(BJ) against ωB97M-V": {"on_each_member's_sign": {"agree": 10, "disagree": 0}, "on_each_pair's_order": {"agree": 42, "disagree": 1, "too_close_to_tell": 2}, "mean_difference": 0.005, "mean_absolute_difference_as_percent_of_the_mean_size": 6.3, "mean_absolute_difference_in_changes_between_members_as_percent_of_their_mean_size": 12.7}, "r²SCAN-D4 against ωB97M-V": {"on_each_member's_sign": {"agree": 10, "disagree": 0}, "on_each_pair's_order": {"agree": 42, "disagree": 3}, "mean_difference": -0.063, "mean_absolute_difference_as_percent_of_the_mean_size": 9.3, "mean_absolute_difference_in_changes_between_members_as_percent_of_their_mean_size": 17.8}, "B2GP-PLYP-D3(BJ) against ωB97M-V": {"on_each_member's_sign": {"agree": 10, "disagree": 0}, "on_each_pair's_order": {"agree": 44, "disagree": 0, "too_close_to_tell": 1}, "mean_difference": 0.058, "mean_absolute_difference_as_percent_of_the_mean_size": 4.2, "mean_absolute_difference_in_changes_between_members_as_percent_of_their_mean_size": 7.4}, "CCSD(T) against ωB97M-V": {"on_each_member's_sign": {"agree": 3, "disagree": 0}, "on_each_pair's_order": {"agree": 3, "disagree": 0}, "mean_difference": -0.0167, "mean_absolute_difference_as_percent_of_the_mean_size": 2.9, "mean_absolute_difference_in_changes_between_members_as_percent_of_their_mean_size": 6.9}}}, {"quantity": "the threshold at 0 K of dissociative ionisation, in eV", "methods_and_checks": ["A threshold is the least energy that an electron has to bring for the parts at rest, with no barrier or resonance calculated, and a negative one means that the step gives out energy. Single points in PySCF, in a triple-zeta basis with diffuse functions (quadruple zeta for CCSD(T)), on ωB97X-D3(BJ) structures, with a shared spin–orbit shift and, unless the value is vertical, zero-point energy. A member may never have been made. Each ion has the lowest form that any start reached. Other isomers weren't searched for, and may lie lower. The check that follows covers only the members that are marked as within it. On 16 measured thresholds of dissociative ionisation (of halomethanes, three hydrides and three carbonyls), ωB97M-V is off by a mean of 0.25 eV (2.1%), which passes the limit of 3% that was set beforehand, as do its trends."], "members": [{"member": "e⁻ + TiCl(NMe2)2 → TiCl(NMe2)⁺ + NMe2 + 2 e⁻", "ωB97M-V": 10.15, "PBE0-D3(BJ)": 10.09, "r²SCAN-D4": 10.1, "B2GP-PLYP-D3(BJ)": 10.23}, {"member": "e⁻ + ZrCl(NMe2)2 → ZrCl(NMe2)⁺ + NMe2 + 2 e⁻", "ωB97M-V": 10.16, "PBE0-D3(BJ)": 10.09, "r²SCAN-D4": 9.98, "B2GP-PLYP-D3(BJ)": 10.26}, {"member": "e⁻ + HfCl(NMe2)2 → HfCl(NMe2)⁺ + NMe2 + 2 e⁻", "ωB97M-V": 10.43, "PBE0-D3(BJ)": 10.3, "r²SCAN-D4": 10.29, "B2GP-PLYP-D3(BJ)": 10.42}, {"member": "e⁻ + BCl(NMe2)2 → BCl(NMe2)⁺ + NMe2 + 2 e⁻", "ωB97M-V": 11.1, "PBE0-D3(BJ)": 11.06, "r²SCAN-D4": 10.9, "B2GP-PLYP-D3(BJ)": 11.06, "CCSD(T)": 11.22}, {"member": "e⁻ + AlCl(NMe2)2 → AlCl(NMe2)⁺ + NMe2 + 2 e⁻", "ωB97M-V": 10.96, "PBE0-D3(BJ)": 10.86, "r²SCAN-D4": 10.81, "B2GP-PLYP-D3(BJ)": 10.95, "CCSD(T)": 11.06}, {"member": "e⁻ + GaCl(NMe2)2 → GaCl(NMe2)⁺ + NMe2 + 2 e⁻", "note": "In ωB97M-V the form found of GaCl(NMe2)⁺ lies 0.72 eV above GaCl and NMe2⁺ (rearranged), so it's at best metastable, and a loose complex of those would be lower.", "ωB97M-V": 10.31, "PBE0-D3(BJ)": 10.19, "r²SCAN-D4": 10.15, "B2GP-PLYP-D3(BJ)": 10.33}, {"member": "e⁻ + InCl(NMe2)2 → InCl(NMe2)⁺ (as loosely held pieces) + NMe2 + 2 e⁻", "note": "InCl(NMe2)⁺ has 1 stretched or broken In–N bond (5.54 Å), 1 stretched or broken C–H bond (1.95 Å) and 1 new N–H contact at a bonding distance (1.04 Å). Without the long bonds, its pieces are InCl (Hirshfeld charge +0.18) and C2H6N (Hirshfeld charge +0.81). So this value isn't comparable with an intact ion's.", "ωB97M-V": 7.53, "PBE0-D3(BJ)": 7.44, "r²SCAN-D4": 7.43, "B2GP-PLYP-D3(BJ)": 7.48}, {"member": "e⁻ + SiCl(NMe2)2 → SiCl(NMe2)⁺ + NMe2 + 2 e⁻", "ωB97M-V": 10.43, "PBE0-D3(BJ)": 10.42, "r²SCAN-D4": 10.28, "B2GP-PLYP-D3(BJ)": 10.43, "CCSD(T)": 10.55}, {"member": "e⁻ + GeCl(NMe2)2 → GeCl(NMe2)⁺ + NMe2 + 2 e⁻", "ωB97M-V": 9.19, "PBE0-D3(BJ)": 9.17, "r²SCAN-D4": 9.12, "B2GP-PLYP-D3(BJ)": 9.36}, {"member": "e⁻ + SnCl(NMe2)2 → SnCl(NMe2)⁺ + NMe2 + 2 e⁻", "note": "SnCl(NMe2)⁺ keeps 1 imaginary mode, of up to 70i cm⁻¹, which pushing the atoms that way didn't remove.", "ωB97M-V": 8.5, "PBE0-D3(BJ)": 8.45, "r²SCAN-D4": 8.47, "B2GP-PLYP-D3(BJ)": 8.57}], "agreement": {"margin": 0.05, "all methods": {"on_each_member's_sign": {"agree": 10, "disagree": 0}, "on_each_pair's_order": {"agree": 42, "disagree": 0, "too_close_to_tell": 3}}, "PBE0-D3(BJ) against ωB97M-V": {"on_each_member's_sign": {"agree": 10, "disagree": 0}, "on_each_pair's_order": {"agree": 43, "disagree": 0, "too_close_to_tell": 2}, "mean_difference": -0.069, "mean_absolute_difference_as_percent_of_the_mean_size": 0.7, "mean_absolute_difference_in_changes_between_members_as_percent_of_their_mean_size": 3.9}, "r²SCAN-D4 against ωB97M-V": {"on_each_member's_sign": {"agree": 10, "disagree": 0}, "on_each_pair's_order": {"agree": 42, "disagree": 0, "too_close_to_tell": 3}, "mean_difference": -0.123, "mean_absolute_difference_as_percent_of_the_mean_size": 1.2, "mean_absolute_difference_in_changes_between_members_as_percent_of_their_mean_size": 5.4}, "B2GP-PLYP-D3(BJ) against ωB97M-V": {"on_each_member's_sign": {"agree": 10, "disagree": 0}, "on_each_pair's_order": {"agree": 43, "disagree": 0, "too_close_to_tell": 2}, "mean_difference": 0.033, "mean_absolute_difference_as_percent_of_the_mean_size": 0.6, "mean_absolute_difference_in_changes_between_members_as_percent_of_their_mean_size": 6.5}, "CCSD(T) against ωB97M-V": {"on_each_member's_sign": {"agree": 3, "disagree": 0}, "on_each_pair's_order": {"agree": 3, "disagree": 0}, "mean_difference": 0.113, "mean_absolute_difference_as_percent_of_the_mean_size": 1.0, "mean_absolute_difference_in_changes_between_members_as_percent_of_their_mean_size": 3.0}}}, {"quantity": "the threshold at 0 K of dissociative attachment, with the electron on what remains, in eV", "methods_and_checks": ["A threshold is the least energy that an electron has to bring for the parts at rest, with no barrier or resonance calculated, and a negative one means that the step gives out energy. Single points in PySCF, in a triple-zeta basis with diffuse functions (quadruple zeta for CCSD(T)), on ωB97X-D3(BJ) structures, with a shared spin–orbit shift and, unless the value is vertical, zero-point energy. A member may never have been made. Each ion has the lowest form that any start reached. Other isomers weren't searched for, and may lie lower. Thresholds of attachment aren't checked against measurements."], "members": [{"member": "e⁻ + TiCl(NMe2)2 → TiCl(NMe2)⁻ + NMe2", "note": "The methods disagree on the spin of TiCl(NMe2)⁻: the quartet is lower in r²SCAN-D4, by up to 0.03 eV. The relaxed TiCl(NMe2)⁻ is taken as the doublet in every method. In the reference determinant of B2GP-PLYP-D3(BJ), TiCl(NMe2)⁻ is a mixture of spins (⟨S²⟩ is 1.35, against 0.75 for a pure doublet), which makes B2GP-PLYP-D3(BJ) less sure.", "ωB97M-V": 2.67, "PBE0-D3(BJ)": 2.85, "r²SCAN-D4": 2.9, "B2GP-PLYP-D3(BJ)": 3.09}, {"member": "e⁻ + ZrCl(NMe2)2 → ZrCl(NMe2)⁻ + NMe2", "ωB97M-V": 3.11, "PBE0-D3(BJ)": 3.2, "r²SCAN-D4": 3.12, "B2GP-PLYP-D3(BJ)": 3.3}, {"member": "e⁻ + HfCl(NMe2)2 → HfCl(NMe2)⁻ + NMe2", "ωB97M-V": 3.24, "PBE0-D3(BJ)": 3.3, "r²SCAN-D4": 3.36, "B2GP-PLYP-D3(BJ)": 3.38}, {"member": "e⁻ + BCl(NMe2)2 → BCl(NMe2)⁻ + NMe2", "ωB97M-V": 4.18, "PBE0-D3(BJ)": 4.17, "r²SCAN-D4": 4.01, "B2GP-PLYP-D3(BJ)": 4.27, "CCSD(T)": 4.18}, {"member": "e⁻ + AlCl(NMe2)2 → AlCl(NMe2)⁻ + NMe2", "ωB97M-V": 2.12, "PBE0-D3(BJ)": 2.01, "r²SCAN-D4": 2.01, "B2GP-PLYP-D3(BJ)": 2.24, "CCSD(T)": 2.19}, {"member": "e⁻ + GaCl(NMe2)2 → GaCl(NMe2)⁻ + NMe2", "ωB97M-V": 0.69, "PBE0-D3(BJ)": 0.68, "r²SCAN-D4": 0.55, "B2GP-PLYP-D3(BJ)": 0.86}, {"member": "e⁻ + InCl(NMe2)2 → InCl(NMe2)⁻ + NMe2", "ωB97M-V": -0.32, "PBE0-D3(BJ)": -0.41, "r²SCAN-D4": -0.57, "B2GP-PLYP-D3(BJ)": -0.32}, {"member": "e⁻ + SiCl(NMe2)2 → SiCl(NMe2)⁻ + NMe2", "ωB97M-V": 1.66, "PBE0-D3(BJ)": 1.65, "r²SCAN-D4": 1.6, "B2GP-PLYP-D3(BJ)": 1.78, "CCSD(T)": 1.75}, {"member": "e⁻ + GeCl(NMe2)2 → GeCl(NMe2)⁻ + NMe2", "ωB97M-V": 0.31, "PBE0-D3(BJ)": 0.34, "r²SCAN-D4": 0.28, "B2GP-PLYP-D3(BJ)": 0.46}, {"member": "e⁻ + SnCl(NMe2)2 → SnCl(NMe2)⁻ + NMe2", "ωB97M-V": -0.23, "PBE0-D3(BJ)": -0.18, "r²SCAN-D4": -0.16, "B2GP-PLYP-D3(BJ)": -0.13}], "agreement": {"margin": 0.05, "all methods": {"on_each_member's_sign": {"agree": 10, "disagree": 0}, "on_each_pair's_order": {"agree": 45, "disagree": 0}}, "PBE0-D3(BJ) against ωB97M-V": {"on_each_member's_sign": {"agree": 10, "disagree": 0}, "on_each_pair's_order": {"agree": 45, "disagree": 0}, "mean_difference": 0.018, "mean_absolute_difference_as_percent_of_the_mean_size": 3.5, "mean_absolute_difference_in_changes_between_members_as_percent_of_their_mean_size": 5.2}, "r²SCAN-D4 against ωB97M-V": {"on_each_member's_sign": {"agree": 10, "disagree": 0}, "on_each_pair's_order": {"agree": 45, "disagree": 0}, "mean_difference": -0.033, "mean_absolute_difference_as_percent_of_the_mean_size": 6.4, "mean_absolute_difference_in_changes_between_members_as_percent_of_their_mean_size": 9.1}, "B2GP-PLYP-D3(BJ) against ωB97M-V": {"on_each_member's_sign": {"agree": 10, "disagree": 0}, "on_each_pair's_order": {"agree": 45, "disagree": 0}, "mean_difference": 0.15, "mean_absolute_difference_as_percent_of_the_mean_size": 8.1, "mean_absolute_difference_in_changes_between_members_as_percent_of_their_mean_size": 5.8}, "CCSD(T) against ωB97M-V": {"on_each_member's_sign": {"agree": 3, "disagree": 0}, "on_each_pair's_order": {"agree": 3, "disagree": 0}, "mean_difference": 0.0533, "mean_absolute_difference_as_percent_of_the_mean_size": 2.0, "mean_absolute_difference_in_changes_between_members_as_percent_of_their_mean_size": 3.6}}}]}